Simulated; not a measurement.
{"formula": "C8H4Br6", "space_group": "C2/c", "property": "electric field gradients and quadrupole couplings", "method": {"name": "r²SCAN+rVV10", "program": "dft", "known_error": "In our tests on 74 crystals, 83 quadrupole couplings of various elements lay typically 10% from the measured ones, and within 25% four times in five, though small ones can be far off."}, "notes": ["The gradients are for atoms at rest. Vzz is the tensor's principal value of largest size. A coupling is the size of eQVzz/h, for the isotope's tabulated quadrupole moment Q (Stone, IAEA, INDC(NDS)-0833, 2021). A site's number counts its element's sites in the structure's order.", "Our tests had no ²H. Where water or a CH₃, NH₃ or NH₄ group turns, a measured coupling is an average, and can be far smaller.", "The remaining notes are on the crystal's structure and ground state.", "In a crystal of molecules, the gap in r²SCAN+rVV10 was typically 35 to 45% narrower than by G₀W₀ in our tests."], "structure": {"cell": {"a": 10.139, "b": 6.469, "c": 19.124, "beta": 102.54}, "sites": [["C", "8f", 0.0492, 0.1183, 0.0618], ["C", "8f", 0.0506, 0.1966, 0.494], ["C", "8f", 0.0994, 0.0798, 0.5548], ["C", "8f", 0.1081, 0.2482, 0.1262], ["H", "8f", 0.0913, 0.35, 0.4904], ["H", "8f", 0.1769, 0.145, 0.597], ["Br", "8f", 0.0149, 0.4617, 0.3548], ["Br", "8f", 0.1641, 0.0838, 0.213], ["Br", "8f", 0.229, 0.1091, 0.8934]], "relaxed_in": "r²SCAN+rVV10", "starting_structure": "a measured one from the Crystallography Open Database"}, "values": {"sites": {"C1": {"Vzz_1e21_V_per_m2": -2.27, "asymmetry": 0.66}, "C2": {"Vzz_1e21_V_per_m2": 2.99, "asymmetry": 0.21}, "C3": {"Vzz_1e21_V_per_m2": 3.05, "asymmetry": 0.21}, "C4": {"Vzz_1e21_V_per_m2": -2.91, "asymmetry": 0.21}, "H1": {"Vzz_1e21_V_per_m2": 2.83, "asymmetry": 0.06, "isotope": "2H", "quadrupole_coupling_size_MHz": 0.196, "highest_NQR_line_MHz": 0.15}, "H2": {"Vzz_1e21_V_per_m2": 2.82, "asymmetry": 0.07, "isotope": "2H", "quadrupole_coupling_size_MHz": 0.195, "highest_NQR_line_MHz": 0.15}, "Br1": {"Vzz_1e21_V_per_m2": 85.1, "asymmetry": 0.04, "Vzz_axis": "towards a neighbouring C", "isotope": "79Br", "quadrupole_coupling_size_MHz": 635, "highest_NQR_line_MHz": 318}, "Br2": {"Vzz_1e21_V_per_m2": 85.4, "asymmetry": 0.04, "Vzz_axis": "towards a neighbouring C", "isotope": "79Br", "quadrupole_coupling_size_MHz": 638, "highest_NQR_line_MHz": 319}, "Br3": {"Vzz_1e21_V_per_m2": 79.5, "asymmetry": 0.03, "Vzz_axis": "towards a neighbouring C", "isotope": "79Br", "quadrupole_coupling_size_MHz": 593, "highest_NQR_line_MHz": 297}}}, "ground_state": {"method": "r²SCAN+rVV10", "program": "dft", "energy_above_hull_meV_per_atom": 214, "magnetic_order": "none"}, "notes_on_the_results": {"notes": ["By Löwdin's projections, Br1's p orbital along the axis of Vzz holds 1.14 electrons, and the two across it 1.94 each on average; Br2's p orbital along the axis of Vzz holds 1.14 electrons, and the two across it 1.94 each on average; Br3's p orbital along the axis of Vzz holds 1.18 electrons, and the two across it 1.94 each on average. These counts move charge from anions to cations, so they compare only between sites with like neighbours, and to about 0.03 electron. In our tests such counts followed large changes of a gradient, but not always those of about 10%."]}, "run_times": {"this_property": ["r²SCAN+rVV10 single point with electric field gradients (36 atoms, 72 k-points): 19 s on 16 vCPUs (AMD EPYC).", "r²SCAN+rVV10 single point (36 atoms, 72 k-points): 19 s on 16 vCPUs (AMD EPYC).", "Together these used 10 vCPU-minutes."]}}